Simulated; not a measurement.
{"material": "amorphous Zr₀.₉Ga₀.₁O₁.₉₅ on GaP", "family": "amorphous insulators on silicon, germanium and other cubic channels", "design": {"channel": "GaP", "host": "Zr", "guest": "Ga", "share": 0.1, "nitrogen": 0}, "what": "band alignment of amorphous Zr₀.₉Ga₀.₁O₁.₉₅ and GaP(001), as the mean of 10 stacks", "method": "A stack is periodic, with two abrupt interfaces on GaP(001), and has no native oxide, interlayer, hydrogen or fixed charge. Both of the channel's faces end in Ga. The insulator has just enough extra anions to take the electrons of the faces' cut bonds. The insulator was melted and quenched between the faces by the learned potential PET-MAD, with every mass set to 25 u, under restraints that keep the channel whole, its back bonds free of anions, the anions apart and the film unpolarised. Then r²SCAN relaxed it for up to about eight steps at one k-point, with the channel's inner planes held, and lined up the two sides by the potentials at their atoms. The insulator's edges are medians over 6 cells of the glass alone, which PET-MAD quenched and r²SCAN relaxed. They are from PBE0 with 1/ε∞ of exact exchange, in one snapshot of PET-MAD's zero-point and 300 K vibrations. The channel's edges are HSE06's at r²SCAN's lattice, with the valence edge raised as spin–orbit coupling raises r²SCAN's. The code is our DFT code, but for the channel's lattice and spin–orbit shift and the glass's ε∞, which are VASP's. The optical permittivity is from r²SCAN in VASP.", "check_against_measurements": {"summary": "This method failed its check, against internal photoemission from one group on 12 channels and photoemission from seven groups on silicon. Between channels, a change in the insulator's conduction edge over the channel's valence edge was 0.68 eV off (root mean square), where 0.5 was allowed and predicting no change gives 0.70. A change of insulator was 0.69 eV off for electrons, against 0.64, and 0.87 for holes, against 0.92. Without silica, both were about twice as far off as predicting no change. Against internal photoemission, the conduction edges of insulators other than silica lay 0.5 eV too low on silicon, on average, and 0.5 eV too high on germanium. Barriers for holes were 0.7 eV too high on average, and Al₂O₃'s and HfO₂'s on silicon 0.9 to 2.3 eV too high. Nine of the alloy channels weren't compared, SiGe among them. The channel's gap, which the barrier for electrons subtracts, is unchecked, as are the density, the permittivity and the bonds.", "properties": {}}, "caveats": ["The potential feels no long-range field, and it sets where the ions near the interface end up, and so the interface's dipole. Melting eight pairs again in r²SCAN moved their mean barriers by up to 0.7 eV, and the standard errors leave that out.", "A stack has a gap if r²SCAN gives it over 0.3 eV at its one k-point. The others are averaged in, and the mean is unsound if they are the majority.", "By our own rule, a cell is partly crystallised if its cations' strongest Bragg peak is over half a perfect crystal's. Glassy ones have 0.15 to 0.4 of it, and some lie between.", "The hybrid's gaps of these glasses can miss those of real films by about 2 eV either way. Silica's is 9.9 eV against a measured 8.9 (Afanas'ev and Stesmans, 2000)."], "percent_of_stacks_with_a_gap": 100.0, "channel_gap_ev": 2.237, "values": {"electron_barrier_ev": 0.969, "hole_barrier_ev": 2.44, "insulator_gap_ev": 5.646, "density_g_cm3": 5.135, "optical_permittivity": 4.337}, "standard_errors_of_sampling": {"electron_barrier_ev": 0.071, "hole_barrier_ev": 0.067, "insulator_gap_ev": 0.062, "density_g_cm3": 0.045, "optical_permittivity": 0.046}, "standard_deviation_between_stacks_ev": 0.188, "with_the_glass_edges_from": {"r2scan": {"electron_barrier_ev": 0.454, "hole_barrier_ev": 1.543}, "hse06": {"electron_barrier_ev": 0.825, "hole_barrier_ev": 2.269}, "dielectric_dependent_pbe0_at_rest": {"electron_barrier_ev": 1.119, "hole_barrier_ev": 2.533}}, "partly_crystallised_but_counted_with_the_rest": {"stacks": "1 of 10", "cells_of_the_glass": "0 of 6"}, "definitions": "The barrier for holes is the channel's valence edge less the insulator's, and that for electrons is the insulator's conduction edge less the channel's. By our own rule, the glass's valence edge passes over one filled level for every 20 anions, which in oxides usually puts it 0.2 to 0.7 eV under the highest, and with nitrogen can put it further. Its conduction edge passes over up to as many empty levels that are spread over fewer than ten atoms.", "run_times": ["r²SCAN and HSE06 on the channel's crystal in our DFT code (8 atoms): 15 s on 16 vCPUs (AMD EPYC).", "melt, quench and vibrations of the glass with PET-MAD, 6 runs (103 atoms): 2,707 to 3,228 s each on 4 vCPUs (AMD EPYC).", "r²SCAN relaxation of the glass in our DFT code, 6 runs (103 atoms): 132 to 308 s each on 16 vCPUs (AMD EPYC).", "levels of the glass in our DFT code, once with HSE06 and twice with dielectric-dependent PBE0, 6 runs (103 atoms): 269 to 403 s each on 16 vCPUs (AMD EPYC, Intel Xeon).", "melt and quench of the insulator on the channel with PET-MAD, 10 runs (218 atoms): 753 to 1,411 s each on 16 vCPUs (AMD EPYC, Intel Xeon).", "r²SCAN relaxation of the stack in our DFT code, 10 runs (218 atoms): 116 to 218 s each on 16 vCPUs (AMD EPYC)."]}